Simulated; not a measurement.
{"material": "amorphous In₈₂Si₁₈ oxide", "family": "amorphous oxide semiconductors", "design": {"base": "In", "second": "Si", "second_percent": 18, "third": null, "third_percent": 0, "fourth": null, "fourth_percent": 0}, "nominal_atomic_percent": {"In": 31.66, "O": 61.39, "Si": 6.95}, "method": "One cell of this glass, which learned potentials quenched from the melt and DFT then relaxed. One cell's values scatter about the glass's. Springs kept the hot anions from pairing. So fast a quench leaves more disorder than a real glass has, and the composition may really crystallise or unmix. VASP then calculated the cells in r²SCAN+rVV10 at one k-point, without spin. A cell counts as relaxed if no force is over 0.15 eV/Å. A learned potential proposes how the ions follow a strain or a field, and directions in which it slides are pinned. That can leave one cell's modulus a fifth too high. The moduli are Voigt's averages, an upper bound. Neighbours are counted within 1.32 times the cation's usual distance to its three nearest anions, and their means are over the cations. The mean bond length averages each kind of bond's median. The formation energy is from the elements' crystals and molecules, whose runs had their own cutoff and k-meshes, with no correction. The electrons' responses are plain r²SCAN's. The spectrum is of independent electrons on a finer mesh, with the empty bands raised by HSE06's shift. Tauc's line is fitted where α is 30,000 to 200,000 per cm, and no gap is given where it ends well below the cells' lowest transitions. The index is at 633 nm, from ε∞ in a finite field, with that spectrum's dispersion.", "check_against_measurements": {"summary": "Against measurements on dense films and bulk glasses of oxides and oxynitrides, this method's mean error, and its root-mean-square error in a change, were: density 1% low and 5% (45 cases); Young's modulus 18% low and 21% (29 cases); index 1% high and 3% (34 cases); dielectric constant κ 3% low and 37% (76 cases); Tauc gap 13% low and 23% (31 cases, and 1 with no value). Over amorphous materials of all sorts, they were 1% high and 2% for 50 bond lengths, and 1% high and 13% for 53 coordination numbers. No formation energy or thermal conductivity was compared.", "properties": {"density": {"bar": "met", "least_change_taken_as_resolved": "12%"}, "Young's modulus": {"bar": "missed, with an error in a change of 21% (23% among films), against a bar of 11% and 64% for predicting no change", "least_change_taken_as_resolved": "26%"}, "refractive index": {"bar": "missed, with an error in a change of 4.1% among films, against a bar of 3.5% and 19% for predicting no change", "least_change_taken_as_resolved": "7%"}, "dielectric constant κ": {"bar": "missed, with an error in a change of 37% (45% among films), against a bar of 15% and 90% for predicting no change", "least_change_taken_as_resolved": "57%"}, "mean bond length": {"bar": "missed, with an error in a change of 2.7% among films, against a bar of 2% and 22% for predicting no change", "least_change_taken_as_resolved": "4%"}, "mean coordination number": {"bar": "missed, with an error in a change of 13% (15% among films), against a bar of 10% and 69% for predicting no change", "least_change_taken_as_resolved": "17%"}}}, "atoms_in_the_cell": {"In": 32, "O": 62, "Si": 7}, "density_g_per_cm3": 6.124, "youngs_modulus_gpa": 101.9, "mean_coordination": 5.385, "mean_bond_length_angstrom": 2.089, "formation_energy_ev_per_atom": -2.018, "bulk_modulus_gpa": 104.318, "shear_modulus_gpa": 38.102, "failures": [], "structure_from_the_learned_potential": {"cubic_cell_side_angstrom": 10.99, "positions_angstrom": {"In": [[9.359, 8.694, 6.567], [5.765, 7.789, 4.112], [9.397, 7.814, 10.268], [6.984, 9.077, 1.01], [5.95, 0.747, 4.979], [0.908, 9.485, 4.501], [4.906, 1.116, 0.612], [3.959, 7.071, 7.387], [3.179, 3.65, 1.293], [8.079, 5.5, 1.428], [4.451, 9.093, 9.996], [9.155, 0.732, 5.604], [3.7, 9.891, 6.001], [1.562, 7.704, 10.609], [9.086, 8.654, 3.173], [9.982, 3.695, 6.581], [0.437, 4.966, 0.783], [3.507, 9.453, 2.39], [10.189, 3.617, 3.409], [1.618, 2.154, 6.769], [2.536, 4.505, 4.808], [6.492, 10.28, 7.999], [0.626, 6.147, 7.775], [9.458, 10.773, 9.453], [5.307, 4.124, 6.713], [0.721, 2.252, 9.842], [1.144, 9.849, 7.985], [3.544, 4.593, 9.437], [5.817, 4.037, 3.352], [4.145, 1.552, 8.582], [6.935, 6.625, 8.572], [1.653, 1.573, 3.063]], "O": [[6.069, 5.275, 1.497], [10.078, 10.541, 7.48], [5.134, 0.056, 9.643], [9.784, 5.097, 8.148], [5.734, 7.479, 10.982], [5.948, 2.061, 2.185], [4.595, 10.318, 4.123], [3.101, 1.582, 1.54], [8.001, 3.456, 2.709], [5.966, 2.579, 7.961], [3.345, 3.269, 7.696], [4.901, 0.346, 6.869], [0.018, 6.427, 10.151], [9.126, 4.834, 5.021], [1.849, 3.861, 10.544], [2.428, 8.033, 3.747], [5.164, 10.106, 1.126], [3.124, 9.016, 8.069], [10.144, 3.766, 10.566], [1.751, 10.629, 6.059], [9.867, 9.901, 4.81], [10.511, 1.498, 2.529], [2.044, 0.895, 8.667], [9.916, 5.247, 2.161], [8.53, 7.557, 1.251], [7.733, 0.825, 8.822], [9.659, 10.025, 1.656], [8.063, 3.408, 9.137], [6.777, 5.841, 4.083], [10.509, 0.861, 10.892], [7.13, 5.515, 6.679], [2.45, 6.414, 8.826], [1.445, 6.703, 1.547], [4.661, 7.423, 2.347], [3.772, 5.647, 0.368], [2.395, 2.398, 4.876], [1.786, 10.53, 2.969], [8.259, 1.19, 1.227], [5.719, 8.385, 8.447], [8.246, 5.707, 10.209], [8.003, 9.489, 10.227], [7.074, 9.011, 3.1], [3.836, 4.422, 3.087], [8.387, 7.443, 5.179], [8.629, 7.756, 8.268], [3.966, 5.506, 5.92], [0.406, 8.017, 6.853], [0.091, 9.157, 9.756], [1.024, 4.483, 6.539], [7.747, 1.061, 3.875], [10.941, 7.904, 3.428], [7.46, 10.464, 6.165], [1.161, 3.546, 2.28], [4.846, 8.167, 5.861], [4.396, 2.817, 10.439], [5.687, 2.87, 5.06], [2.901, 8.998, 0.316], [1.098, 5.667, 4.005], [10.882, 2.306, 7.958], [8.283, 2.368, 6.714], [5.145, 5.565, 8.458], [10.522, 2.297, 5.065]], "Si": [[1.272, 6.994, 3.151], [9.162, 4.501, 9.527], [7.92, 5.878, 5.289], [4.999, 6.459, 1.067], [9.81, 0.598, 1.398], [7.538, 1.897, 2.492], [7.528, 2.278, 8.143]]}}, "structure_relaxed_by_dft": {"cubic_cell_side_angstrom": 10.966, "positions_angstrom": {"In": [[9.223, 8.778, 6.518], [5.87, 7.845, 4.14], [9.351, 7.824, 10.236], [6.921, 9.062, 0.982], [5.96, 0.737, 4.991], [0.919, 9.301, 4.663], [4.894, 1.1, 0.657], [3.967, 7.054, 7.381], [3.124, 3.603, 1.303], [8.022, 5.506, 1.435], [4.405, 9.064, 9.978], [9.191, 0.772, 5.569], [3.722, 9.873, 6.017], [1.55, 7.691, 10.581], [9.116, 8.707, 3.089], [10.002, 3.729, 6.556], [0.421, 4.958, 0.721], [3.482, 9.359, 2.435], [10.247, 3.723, 3.401], [1.644, 2.078, 6.727], [2.528, 4.51, 4.825], [6.524, 10.241, 8.06], [0.599, 6.227, 7.741], [9.45, 10.77, 9.438], [5.277, 4.099, 6.689], [0.733, 2.266, 9.795], [1.145, 9.875, 7.985], [3.536, 4.595, 9.423], [5.782, 4.005, 3.325], [4.155, 1.542, 8.593], [6.933, 6.594, 8.518], [1.624, 1.484, 3.094]], "O": [[6.018, 5.237, 1.468], [10.08, 10.568, 7.461], [5.139, 0.041, 9.657], [9.746, 5.129, 8.101], [5.672, 7.47, 0.007], [5.978, 2.051, 2.195], [4.635, 10.259, 4.138], [3.09, 1.527, 1.593], [8.051, 3.437, 2.692], [5.949, 2.555, 7.923], [3.33, 3.241, 7.677], [4.946, 0.325, 6.884], [10.965, 6.435, 10.074], [9.148, 4.899, 5.007], [1.844, 3.871, 10.481], [2.369, 7.858, 3.798], [5.114, 10.073, 1.164], [3.11, 9.006, 8.063], [10.11, 3.76, 10.488], [1.782, 10.665, 6.08], [9.87, 9.915, 4.762], [10.497, 1.409, 2.575], [2.055, 0.879, 8.688], [9.882, 5.282, 2.086], [8.473, 7.566, 1.229], [7.744, 0.867, 8.822], [9.773, 9.939, 1.525], [7.999, 3.469, 9.08], [6.779, 5.806, 4.012], [10.503, 0.903, 10.857], [7.089, 5.482, 6.633], [2.439, 6.433, 8.808], [1.359, 6.712, 1.532], [4.681, 7.413, 2.397], [3.705, 5.657, 0.394], [2.402, 2.394, 4.847], [1.797, 10.4, 3.119], [8.262, 1.094, 1.267], [5.699, 8.341, 8.433], [8.218, 5.734, 10.181], [7.934, 9.497, 10.155], [7.106, 9.086, 3.067], [3.796, 4.4, 3.081], [8.224, 7.479, 5.173], [8.63, 7.743, 8.218], [3.963, 5.507, 5.906], [0.39, 8.089, 6.733], [0.088, 9.152, 9.723], [1.038, 4.577, 6.523], [7.754, 1.064, 3.912], [10.839, 7.774, 3.538], [7.518, 10.389, 6.215], [1.106, 3.452, 2.154], [4.842, 8.135, 5.848], [4.372, 2.802, 10.45], [5.669, 2.848, 5.042], [2.87, 8.978, 0.35], [1.003, 5.472, 3.882], [10.899, 2.323, 7.903], [8.29, 2.384, 6.682], [5.138, 5.528, 8.445], [10.542, 2.35, 5.033]], "Si": [[1.184, 6.89, 3.151], [9.124, 4.531, 9.481], [7.884, 5.876, 5.251], [4.95, 6.447, 1.09], [9.842, 0.564, 1.385], [7.574, 1.884, 2.509], [7.518, 2.298, 8.105]]}}, "run_times": ["melt and quench on the learned potential PET-MAD-S 1.6 (with VASP's single points, to correct its pressure), 6 runs (101 atoms): 2,678 to 6,626 s each on 16 vCPUs (AMD EPYC, Intel Xeon).", "r²SCAN+rVV10 relaxation in VASP, 6 runs (101 atoms): 491 to 3,277 s each on 16 vCPUs (AMD EPYC, Intel Xeon).", "r²SCAN response to a field in VASP, 4 runs (101 atoms): 1,191 to 1,776 s each on 16 vCPUs (AMD EPYC, Intel Xeon).", "r²SCAN+rVV10 force constants in VASP, 4 runs (101 atoms): 864 to 1,599 s each on 16 vCPUs (AMD EPYC).", "r²SCAN+rVV10 elastic constants in VASP, 5 runs (101 atoms): 1,126 to 2,559 s each on 16 vCPUs (AMD EPYC, Intel Xeon).", "HSE06 levels in VASP, 4 runs (101 atoms): 245 to 344 s each on 16 vCPUs (AMD EPYC, Intel Xeon).", "r²SCAN optical spectrum in VASP, 4 runs (101 atoms): 1,182 to 1,493 s each on 16 vCPUs (AMD EPYC).", "r²SCAN+rVV10 elastic constants in VASP, with no result: 1,552 s on 16 vCPUs (AMD EPYC)."]}